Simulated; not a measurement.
{"formula": "FeUSe3", "space_group": "Cmcm", "property": "orbital make-up of the electronic states", "method": {"name": "r²SCAN, with Löwdin's projections of the states", "program": "our DFT code", "known_error": "In our tests on 61 crystals, our DFT code and VASP agreed within 0.05 eV on a centre and 1 point on a share nine times in ten, but another choice of orbitals often changes a share by 10 to 60% of itself, and typically moves a centre by 0.1 eV, or by 0.3 for an early metal's d and 0.7 for a metal's p."}, "notes": ["Our DFT code projects the states on free atoms' orbitals, made orthogonal by Löwdin's method, and our own script averages over energy, so counts and shares are approximate.", "A shell's centre is the mean energy of the middle 80% of its filled states, over all its element's atoms, and its marks are the means around their 10% and 90% points. Its count includes its share of the bonds, so a formally empty shell has one too.", "Energies are from the valence-band top, and states are counted down to −12 eV, or −17 for U 6d and Se 4p. A shell may have gaps between its marks, so its centre is a mean and needn't be a level. Weight in a distant band can pull a mark far out, and the centre too.", "In reality the 5f states of U are much changed by spin–orbit coupling and by correlation, which are left out, so their figures are only a rough guide.", "The shares of the highest filled and the lowest empty state are means over any states that are degenerate with them. Those within 0.3 eV can differ, since a flatter band nearby can outweigh that state.", "The rest of the states lies in shells that aren't named, such as most elements' outer s, or in no orbital, as between the atoms. Most metals' empty p shells aren't projected on, so their neighbours' counts and shares take in part of that weight.", "The d shell of U is wide enough to take in part of the neighbours' states, so its weight in the filled states can be too high.", "These states are calculated without spin–orbit coupling, which would split Se 4p.", "The remaining notes are on the crystal's structure and ground state.", "A partly filled 5f shell has several states in r²SCAN, and a calculation can end in one that is up to 0.1 eV per atom above the lowest, with another gap and another ranking of the magnetic orders.", "The ground state's moments on uranium are the spins alone, without the orbital moments that spin–orbit coupling brings. The real moments on uranium, and their order, may be quite different, or they may vanish.", "r²SCAN puts the filled 5f levels of uranium too high and the empty ones too low, so the real gap may be much wider than r²SCAN's.", "r²SCAN can choose the wrong magnetic order, or give one to a crystal that really has none."], "caution": "The crystal's structure or ground state is in some doubt; see the notes after the results.", "values": {"filled_shells": {"Fe 3d": {"electrons_per_atom": 6.4, "centre_eV": -3.21, "lower_mark_eV": -4.9, "upper_mark_eV": -0.5}, "U 6d": {"electrons_per_atom": 2.4, "centre_eV": null, "lower_mark_eV": null, "upper_mark_eV": -1.4}, "U 5f": {"electrons_per_atom": 2.9, "centre_eV": -0.88, "lower_mark_eV": -2.6, "upper_mark_eV": -0.3}, "Se 4p": {"electrons_per_atom": 4.5, "centre_eV": -3.08, "lower_mark_eV": -5.1, "upper_mark_eV": -1.1}}, "shares_within_0.3_eV_of_the_valence_band_top_percent": {"Fe 3d": 58, "U 5f": 19, "Se 4p": 17, "U 6d": 3, "the rest": 3}, "shares_within_0.3_eV_of_the_conduction_band_bottom_percent": {"U 5f": 83, "Se 4p": 8, "Fe 3d": 5, "U 6d": 3, "the rest": 2}, "shares_of_the_highest_filled_state_percent": {"Fe 3d": 58, "Se 4p": 21, "U 5f": 15, "U 6d": 1, "the rest": 4}, "shares_of_the_lowest_empty_state_percent": {"U 5f": 86, "Se 4p": 5, "Fe 3d": 4, "U 6d": 3, "the rest": 2}}, "structure": {"cell": {"a": 3.962, "b": 12.073, "c": 9.196}, "sites": [["Fe", "4a", 0, 0, 0], ["U", "4c", 0, 0.2408, 0.25], ["Se", "4c", 0, 0.9165, 0.25], ["Se", "8f", 0, 0.3603, 0.5556]], "relaxed_in": "r²SCAN", "starting_structure": "a calculated one from the Materials Project"}, "ground_state": {"method": "r²SCAN", "program": "our DFT code", "energy_above_hull_meV_per_atom": 34, "magnetic_order": "antiferromagnetic"}, "notes_on_the_results": {"notes": ["Part of U 6d lies far down, among the s bands, which pull its lower mark down to −13.0 eV, and can pull its centre too, which comes out at −4.63 eV, so neither is given as a value.", "The remaining notes are on the crystal's structure and ground state.", "The ground state's band edges weren't searched for again with spin–orbit coupling, so its gap with that may be too wide."]}, "run_times": {"this_property": ["Our DFT code, r²SCAN single point with density of states (20 atoms, 80 k-points, 432-point k-mesh for the density of states, spin-polarised): 4.8 min on 16 vCPUs (AMD EPYC)."]}}